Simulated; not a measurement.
{"material": "amorphous SiO₂/largely crystalline HfO₂ with an oxide layer of 50% Na and 50% Nb", "family": "dipole layers between amorphous silica and largely crystalline hafnia", "design": {"dopant": "Na", "codopant": "Nb", "share": 50}, "added_cations_1e14_per_cm2": {"Na": 3.63, "Nb": 3.63}, "method": "Learned potentials made this structure. NEP89 quenched the two films, and PET-MAD relaxed them, and then, with every mass set to 25 u, melted the middle of the stack at 5000 K, held it at 3200 K for 4.5 ps, cooled it to 1400 K in 9 ps and then to 100 K, and relaxed it. r²SCAN at 500 eV (PAW, Γ point, dipole correction) then relaxed it for up to 12 steps, towards 0.12 eV/Å. Atoms tagged 0 stayed where the potentials put them, and those tagged 2 moved as one body. The undoped stacks' and crystalline oxides' values were calculated beforehand in the DFT code, with the same PAW files. A threshold shift is the vacuum step of a blank, which is the same stack with a layer of HfO₂, less this stack's.", "check_against_measurements": "This method missed its check: for six elements, differences between mean shifts were 0.32 V off, where 0.25 was allowed and predicting no change gives 0.44. That supports a large change's direction, and not its size. The other quantities are unchecked. No measured shift was compared for Na. No measured shift was compared for Nb.", "limits": "There is no silicon channel, gate metal or fixed charge, and the layer was put at the interface by hand. The potentials have no explicit long-range electrostatics. PET-MAD's energies favour large dipoles more than r²SCAN's do, so it probably exaggerates differences between layers. The slab's free faces can set its gap. The melt's height is fixed by an assumed volume for each oxide, which the added thickness mostly repeats.", "note": "This is one small glass. Its step scatters from glass to glass by 0.6 to 1.2 V, depending on the layer, so only the mean of many is a prediction. A state's shares are as the DFT code divides it among the atoms, and another division would give other shares.", "zero_of_the_shifts": "The blank only adds HfO₂ to HfO₂, which should shift nothing, yet its vacuum step lies 0.26 ± 0.05 V from that of the stack with no layer, for an unknown cause. So the zero of these shifts is unsure by about that much, and those from the blank were mostly more negative than the measured ones.", "threshold_shift_of_all_cells_V": {"mean": -1.181, "standard_error": 0.086, "cells": 126, "mean_from_the_stack_with_no_layer": -0.92}, "left_out_of_the_mean_because": "the gap was under 0.2 eV", "r2SCAN": {"vacuum_step_hafnia_less_silica_eV": -2.557, "slab_gap_eV": 0.066, "highest_filled_state_shares": {"O": 0.94, "Si": 0.05, "Hf": 0.0, "Nb": 0.0, "Na": 0.01}, "lowest_empty_state_shares": {"O": 0.33, "Si": 0.01, "Hf": 0.04, "Nb": 0.62, "Na": 0.0}, "threshold_shift_V": 1.591, "largest_force_left_eV_per_angstrom": 0.189, "dopants": {"Na": {"effective_coordination_number": 3.39, "oxygen_bond_angstrom": 2.308, "share_of_its_oxygens_on_Si": 0.44, "share_of_its_oxygens_on_Hf": 0.56}, "Nb": {"effective_coordination_number": 5.16, "oxygen_bond_angstrom": 1.945, "share_of_its_oxygens_on_Si": 0.11, "share_of_its_oxygens_on_Hf": 0.74}}, "Si_O_Si_bridges": 44, "oxygens_on_one_Si": 8, "O_O_bonds": 0}, "structure_from_the_learned_potentials": {"cell_angstrom": [10.5, 10.5, 29.0], "elements": "O Si Si Si O O O Si O O O O O O O Si O O Si Si O O Si O O Si O O Si O Si O Si O Si O O O Si O O O O O Si Si O O O Si O O O O Si O O Si O O O O O Si O Si O Si Si Si O O O O Hf O O O Hf Hf O Hf O Hf Hf O O Hf O O O O Hf O O O O Hf Hf O O O Hf O O Hf O O O O Hf O Hf Hf O O Hf Hf Hf O O O O O O O O O Hf O O Hf Hf Hf Hf O O O O Hf O O O O O Nb O O Nb Na O Nb O O O O Na O Na Na O O O Nb", "tags": "00010101100101010011101101110001011110000001000010010101011110101100010112121211111222221212111212222222112122211212121121221211112122121122211111111111111111111111", "positions_angstrom": [[7.743, 0.365, 5.628], [9.655, 6.299, 8.247], [7.18, 1.645, 6.503], [7.781, 6.651, 10.712], [1.966, 5.513, 5.83], [2.605, 3.81, 9.719], [10.245, 7.582, 7.462], [2.662, 9.31, 10.404], [2.148, 0.305, 10.871], [6.762, 8.245, 5.434], [7.498, 1.3, 8.081], [8.371, 9.544, 12.196], [8.402, 5.485, 7.596], [8.5, 1.673, 11.788], [0.429, 5.288, 8.168], [8.95, 9.149, 13.621], [3.124, 0.401, 6.854], [3.268, 7.054, 7.592], [1.108, 7.656, 12.733], [9.799, 2.545, 12.261], [6.87, 5.325, 10.548], [9.973, 4.476, 5.877], [5.279, 5.365, 11.016], [4.81, 4.011, 11.613], [5.882, 6.712, 7.421], [9.65, 5.609, 12.773], [6.734, 7.916, 10.694], [7.274, 10.424, 10.183], [1.796, 0.036, 7.724], [5.55, 1.588, 6.304], [4.544, 6.226, 8.179], [1.897, 8.312, 11.482], [3.195, 3.532, 8.271], [9.034, 6.77, 9.684], [9.265, 1.496, 14.955], [8.86, 10.451, 14.583], [10.244, 2.036, 13.741], [1.057, 1.199, 8.619], [6.973, 10.341, 8.63], [4.412, 6.795, 5.294], [4.245, 4.676, 7.797], [9.366, 8.758, 5.442], [4.045, 2.17, 8.38], [5.123, 6.599, 12.191], [7.913, 9.271, 6.023], [8.308, 4.665, 6.199], [7.144, 5.593, 5.395], [2.264, 9.379, 8.77], [0.495, 6.276, 12.142], [2.872, 6.86, 6.015], [5.365, 10.351, 8.272], [4.59, 6.249, 9.795], [7.734, 9.245, 7.671], [4.228, 8.952, 10.712], [6.051, 6.814, 5.809], [0.51, 2.295, 11.188], [7.751, 3.126, 6.173], [8.554, 0.191, 11.104], [10.472, 8.655, 13.356], [1.84, 7.199, 14.173], [4.054, 0.774, 19.529], [1.903, 3.441, 7.259], [8.431, 6.534, 12.22], [0.908, 4.65, 6.736], [9.433, 4.102, 12.253], [5.367, 8.163, 11.597], [0.64, 10.018, 6.753], [0.274, 8.526, 6.262], [4.538, 0.976, 7.422], [0.819, 1.015, 10.216], [1.712, 7.989, 5.624], [9.991, 0.059, 10.367], [7.963, 2.483, 14.936], [2.202, 5.838, 21.884], [7.999, 2.358, 19.809], [10.175, 2.342, 21.678], [4.367, 5.813, 18.23], [2.202, 9.338, 21.887], [2.706, 2.457, 19.635], [5.439, 4.062, 18.394], [9.164, 7.677, 19.69], [8.203, 5.827, 19.63], [1.422, 7.519, 20.012], [3.668, 9.337, 23.285], [6.332, 0.594, 22.183], [7.448, 2.345, 21.886], [4.92, 5.843, 21.701], [6.332, 7.592, 22.183], [6.75, 4.169, 20.104], [4.963, 0.591, 23.658], [1.749, 9.328, 18.154], [7.778, 4.094, 23.702], [3.05, 9.445, 19.697], [5.168, 0.762, 16.427], [2.265, 0.849, 16.547], [7.445, 9.343, 21.888], [7.07, 5.566, 17.912], [3.668, 2.336, 23.285], [8.925, 2.342, 23.266], [10.217, 7.592, 23.632], [7.777, 0.595, 23.7], [10.173, 5.841, 21.678], [3.667, 5.837, 23.283], [4.92, 9.342, 21.702], [5.597, 3.68, 16.38], [0.574, 0.552, 17.89], [2.52, 7.586, 23.701], [9.291, 0.904, 19.282], [2.52, 4.087, 23.701], [4.963, 7.588, 23.658], [1.088, 0.587, 22.166], [10.167, 5.902, 18.522], [3.194, 5.776, 19.947], [1.088, 4.087, 22.163], [9.222, 3.926, 19.589], [2.52, 0.587, 23.706], [5.68, 0.388, 18.346], [8.925, 5.841, 23.265], [7.39, 4.179, 15.871], [6.648, 2.274, 18.337], [10.218, 4.089, 23.634], [9.986, 7.446, 16.411], [10.215, 0.592, 23.633], [4.963, 4.091, 23.659], [1.042, 4.676, 16.453], [4.921, 2.344, 21.702], [4.088, 3.978, 20.02], [3.667, 2.933, 17.855], [8.413, 9.553, 19.678], [6.863, 0.509, 20.15], [2.203, 2.336, 21.887], [5.53, 7.501, 18.267], [1.087, 7.588, 22.163], [8.924, 9.341, 23.266], [6.239, 7.275, 14.313], [7.447, 5.842, 21.886], [9.814, 9.376, 18.086], [1.593, 4.31, 19.946], [7.778, 7.592, 23.7], [6.332, 4.093, 22.184], [10.173, 9.342, 21.678], [3.957, 7.631, 19.902], [1.571, 0.597, 20.021], [3.698, 2.468, 14.436], [7.034, 9.32, 18.217], [0.754, 6.385, 15.63], [1.796, 7.012, 17.187], [9.905, 5.62, 14.377], [3.74, 1.941, 16.129], [3.188, 8.929, 16.251], [1.05, 2.481, 18.36], [0.043, 4.088, 18.015], [6.864, 5.389, 14.45], [6.653, 7.303, 19.984], [4.449, 9.225, 18.14], [5.638, 7.607, 16.15], [2.798, 3.164, 11.76], [9.99, 1.269, 16.373], [5.72, 2.841, 13.214], [8.276, 9.04, 16.4], [9.073, 3.818, 16.996], [5.593, 8.798, 13.064], [8.025, 8.095, 14.409], [0.389, 7.763, 18.37]]}, "structure_after_r2SCAN": {"cell_angstrom": [10.5, 10.5, 29.0], "elements": "O Si Si Si O O O Si O O O O O O O Si O O Si Si O O Si O O Si O O Si O Si O Si O Si O O O Si O O O O O Si Si O O O Si O O O O Si O O Si O O O O O Si O Si O Si Si Si O O O O Hf O O O Hf Hf O Hf O Hf Hf O O Hf O O O O Hf O O O O Hf Hf O O O Hf O O Hf O O O O Hf O Hf Hf O O Hf Hf Hf O O O O O O O O O Hf O O Hf Hf Hf Hf O O O O Hf O O O O O Nb O O Nb Na O Nb O O O O Na O Na Na O O O Nb", "tags": "00010101100101010011101101110001011110000001000010010101011110101100010112121211111222221212111212222222112122211212121121221211112122121122211111111111111111111111", "positions_angstrom": [[7.743, 0.365, 5.628], [9.655, 6.299, 8.247], [7.18, 1.645, 6.503], [7.8, 6.72, 10.638], [1.966, 5.513, 5.83], [2.642, 3.811, 9.713], [10.245, 7.582, 7.462], [2.729, 9.382, 10.356], [2.188, 0.352, 10.871], [6.762, 8.245, 5.434], [7.498, 1.3, 8.081], [8.491, 9.543, 12.056], [8.402, 5.485, 7.596], [8.522, 1.761, 11.737], [0.429, 5.288, 8.168], [9.108, 9.225, 13.48], [3.124, 0.401, 6.854], [3.268, 7.054, 7.592], [1.202, 7.694, 12.599], [9.824, 2.687, 12.149], [6.905, 5.395, 10.49], [9.973, 4.476, 5.877], [5.327, 5.447, 11.001], [4.926, 4.125, 11.694], [5.882, 6.712, 7.421], [9.658, 5.746, 12.692], [6.783, 7.998, 10.538], [7.279, 10.509, 10.182], [1.796, 0.036, 7.724], [5.55, 1.588, 6.304], [4.544, 6.226, 8.179], [2.042, 8.319, 11.4], [3.195, 3.532, 8.271], [9.092, 6.798, 9.685], [9.248, 1.641, 14.743], [8.952, 10.593, 14.327], [10.284, 2.252, 13.641], [1.057, 1.199, 8.619], [6.973, 10.341, 8.63], [4.412, 6.795, 5.294], [4.245, 4.676, 7.797], [9.366, 8.758, 5.442], [4.045, 2.17, 8.38], [5.243, 6.741, 12.145], [7.913, 9.271, 6.023], [8.308, 4.665, 6.199], [7.144, 5.593, 5.395], [2.264, 9.379, 8.77], [0.487, 6.372, 12.003], [2.872, 6.86, 6.015], [5.365, 10.351, 8.272], [4.6, 6.304, 9.796], [7.734, 9.245, 7.671], [4.309, 9.084, 10.654], [6.051, 6.814, 5.809], [0.537, 2.403, 11.121], [7.751, 3.126, 6.173], [8.603, 0.268, 11.04], [10.645, 8.763, 13.236], [1.989, 7.176, 14.002], [4.046, 1.15, 19.109], [1.903, 3.441, 7.259], [8.402, 6.655, 12.185], [0.908, 4.65, 6.736], [9.414, 4.238, 12.188], [5.464, 8.291, 11.485], [0.64, 10.018, 6.753], [0.274, 8.526, 6.262], [4.538, 0.976, 7.422], [0.881, 1.097, 10.205], [1.712, 7.989, 5.624], [10.043, 0.154, 10.342], [7.893, 2.545, 14.735], [2.219, 6.192, 21.48], [7.961, 2.716, 19.352], [10.192, 2.696, 21.273], [4.349, 6.163, 17.756], [2.22, 9.692, 21.483], [2.676, 2.785, 19.256], [5.254, 4.404, 18.076], [9.129, 7.978, 19.388], [8.09, 6.126, 19.22], [1.342, 7.855, 19.686], [3.686, 9.691, 22.88], [6.35, 0.948, 21.778], [7.465, 2.699, 21.481], [4.938, 6.197, 21.296], [6.35, 7.946, 21.779], [6.622, 4.469, 19.708], [4.981, 0.945, 23.253], [1.75, 9.501, 17.754], [7.796, 4.448, 23.297], [3.04, 9.792, 19.284], [5.126, 1.059, 15.99], [2.321, 1.216, 16.301], [7.463, 9.697, 21.483], [7.006, 5.682, 17.508], [3.686, 2.69, 22.88], [8.942, 2.696, 22.861], [10.235, 7.946, 23.228], [7.794, 0.949, 23.296], [10.191, 6.195, 21.273], [3.685, 6.191, 22.878], [4.937, 9.696, 21.297], [5.342, 3.881, 15.993], [0.66, 0.791, 17.544], [2.538, 7.94, 23.297], [9.249, 1.229, 19.006], [2.538, 4.441, 23.296], [4.981, 7.942, 23.254], [1.106, 0.941, 21.761], [9.814, 6.239, 17.9], [2.841, 6.234, 19.185], [1.106, 4.441, 21.758], [9.156, 4.334, 19.415], [2.537, 0.941, 23.301], [5.673, 0.738, 17.915], [8.942, 6.195, 22.861], [7.284, 4.195, 15.76], [6.605, 2.647, 17.852], [10.236, 4.443, 23.229], [10.47, 7.979, 16.066], [10.233, 0.946, 23.229], [4.981, 4.445, 23.254], [1.009, 4.753, 16.208], [4.938, 2.698, 21.297], [3.849, 4.452, 19.625], [3.529, 3.308, 17.511], [8.374, 9.913, 19.355], [6.811, 0.9, 19.737], [2.22, 2.69, 21.482], [5.458, 7.861, 17.891], [1.105, 7.942, 21.758], [8.942, 9.695, 22.861], [6.424, 7.384, 14.104], [7.465, 6.196, 21.482], [9.798, 9.692, 17.836], [1.357, 4.665, 19.504], [7.796, 7.946, 23.295], [6.35, 4.447, 21.779], [10.191, 9.696, 21.273], [3.869, 7.947, 19.445], [1.579, 0.867, 19.627], [3.547, 2.651, 14.017], [7.025, 9.692, 17.846], [0.907, 6.514, 15.467], [1.787, 6.832, 17.388], [10.009, 5.863, 14.293], [3.782, 2.354, 15.73], [3.472, 9.628, 15.667], [0.974, 2.725, 18.082], [-0.008, 4.339, 17.806], [7.063, 5.509, 14.392], [6.622, 7.643, 19.548], [4.438, 9.596, 17.74], [5.681, 7.88, 15.841], [2.914, 3.274, 11.737], [9.937, 1.422, 16.16], [6.151, 2.67, 12.714], [8.368, 9.361, 16.154], [8.989, 3.779, 16.928], [5.787, 8.962, 12.917], [8.214, 8.192, 14.328], [0.233, 8.013, 18.116]]}, "run_times": ["melt and quench of 2 cells with the learned potential PET-MAD, 64 runs (164 atoms): 2,143 to 8,063 s each on 4 vCPUs (AMD EPYC, Intel Xeon).", "r²SCAN relaxation, 127 runs (164 atoms): 98 to 1,112 s each on 16 vCPUs (AMD EPYC, Intel Xeon).", "HSE06 single point, 3 runs (164 atoms): 463 to 929 s each on 16 vCPUs (AMD EPYC, Intel Xeon)."]}